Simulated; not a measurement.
{"series": "Capture at the levels of N_B in bulk hexagonal BN", "what_changes": "the charge", "about": "These values are gathered from the members' own records, and the series may have further members that aren't given here. A pair of members is compared in the methods that have both. The methods disagree on it if two put it in opposite orders, each by more than any stated margin, and it's otherwise too close to tell if one is within that margin. Signs are counted likewise. A percentage is null where the mean size is within the margin. Agreement between methods doesn't show that they're right.", "quantities": [{"quantity": "the level above the valence band, in eV", "methods_and_checks": ["DFT, in supercells of 120 to 224 sites, with the screened hybrid HSE06, r²SCAN with 1/ε∞ of exact exchange (DD-r²SCAN), the middle-range hybrid HISS and plain r²SCAN. Each has its own band edges and its own curves, along the line between the two charges' minima. A small v is a vacancy. HSE06's levels passed their lab check, missing 55 measured ones, mostly in Si, Ge and GaN, by 0.13 eV on average (10% of the gap), while HISS's and r²SCAN's failed it. HSE06's differences within a host missed by 0.14 eV, nearly their own mean size, its only three in oxides were about 0.4 eV too shallow, and no gate oxide or silicon nitride was checked."], "members": [{"member": "(+2/+1)", "note": "It's outside the gap in r²SCAN.", "HSE06": 0.23, "DD-r²SCAN": 0.65, "HISS": 0.39, "r²SCAN": -0.1}, {"member": "(+1/0)", "note": "Its own record has further notes.", "HSE06": 1.99, "DD-r²SCAN": 2.6, "HISS": 2.43, "r²SCAN": 1.46}, {"member": "(0/-1)", "note": "Its own record has further notes. The search for starts, in HSE06 or r²SCAN, met a state well under its own lowest N_B(-1), at this charge or another, in which the host had rearranged further or another defect had formed. That state wasn't taken as a start.", "HSE06": 5.22, "DD-r²SCAN": 5.69, "HISS": 5.78, "r²SCAN": 4.44}], "agreement": {"margin": 0.03, "all methods": {"on_each_member's_sign": {"agree": 2}, "on_each_pair's_order": {"agree": 3, "disagree": 0}}, "DD-r²SCAN against HSE06": {"on_each_member's_sign": {"agree": 3, "disagree": 0}, "on_each_pair's_order": {"agree": 3, "disagree": 0}, "mean_difference": 0.5, "mean_absolute_difference_as_percent_of_the_mean_size": 20.2, "mean_absolute_difference_in_changes_between_members_as_percent_of_their_mean_size": 3.8}, "HISS against HSE06": {"on_each_member's_sign": {"agree": 3, "disagree": 0}, "on_each_pair's_order": {"agree": 3, "disagree": 0}, "mean_difference": 0.387, "mean_absolute_difference_as_percent_of_the_mean_size": 15.6, "mean_absolute_difference_in_changes_between_members_as_percent_of_their_mean_size": 8.0}, "r²SCAN against HSE06": {"on_each_member's_sign": {"agree": 2}, "on_each_pair's_order": {"agree": 3, "disagree": 0}, "mean_difference": -0.547, "mean_absolute_difference_as_percent_of_the_mean_size": 22.0, "mean_absolute_difference_in_changes_between_members_as_percent_of_their_mean_size": 9.0}}}, {"quantity": "the mean of the two charges' relaxation energies, in eV", "methods_and_checks": ["DFT, in supercells of 120 to 224 sites, with the screened hybrid HSE06, r²SCAN with 1/ε∞ of exact exchange (DD-r²SCAN), the middle-range hybrid HISS and plain r²SCAN. Each has its own band edges and its own curves, along the line between the two charges' minima. A small v is a vacancy. These missed their lab check: 20 in HSE06, mostly in GaN, were too large by 0.17 eV on average (53% of their mean), as an offset and not a factor, though changes within a host were good to 28%."], "members": [{"member": "(+2/+1)", "HSE06": 0.47, "DD-r²SCAN": 0.53, "r²SCAN": 0.39}, {"member": "(+1/0)", "note": "Its own record has further notes.", "HSE06": 0.95, "DD-r²SCAN": 1.03, "HISS": 0.99, "r²SCAN": 0.95}, {"member": "(0/-1)", "note": "Its own record has further notes. HSE06's, DD-r²SCAN's, HISS's and r²SCAN's rest on an extended curve.", "HSE06": 2.22, "DD-r²SCAN": 2.65, "HISS": 2.83, "r²SCAN": 1.96}]}, {"quantity": "the classical barrier to capturing a hole, in eV, where the level is in the gap and the curves give one under 2.5", "methods_and_checks": ["DFT, in supercells of 120 to 224 sites, with the screened hybrid HSE06, r²SCAN with 1/ε∞ of exact exchange (DD-r²SCAN), the middle-range hybrid HISS and plain r²SCAN. Each has its own band edges and its own curves, along the line between the two charges' minima. A small v is a vacancy. These missed their lab check: half of 16 in HSE06 were 0.12 to 2.3 eV where the measured activation energy is under 0.09, so a high one doesn't show that the real capture is slow."], "members": [{"member": "(+2/+1)", "HSE06": 0.03, "DD-r²SCAN": 0.01, "HISS": 0.01}, {"member": "(+1/0)", "note": "Its own record has further notes. r²SCAN's rests on an extended curve.", "r²SCAN": 0.09}, {"member": "(0/-1)", "note": "Its own record has further notes. HSE06's is not found, as the level stops moving."}]}]}